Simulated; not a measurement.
{"formula": "La2YFe9", "space_group": "R-3m", "property": "plasma frequency and Fermi velocity", "method": {"name": "r²SCAN", "program": "The DFT code and BoltzTraP2 26.3.1", "known_error": "In our tests on 28 metals, its plasma frequencies missed the measured ones by 13% in the median and were mostly too high, most of all in the magnets Fe and FeSn, at 1.7 and 2.6 times the measured."}, "notes": ["BoltzTraP2 interpolated the bands from 2128 irreducible k-points. The sums over the Fermi surface are at 300 K, without spin–orbit coupling. The plasma frequency is Drude's, unscreened. All electrons are taken to have one mean free path λ, which isn't calculated. Correlations that make electrons heavier are left out.", "These are the figures of the magnetic order that is given, and can change much with that order.", "The remaining notes are on the crystal's structure and ground state.", "r²SCAN puts the magnetic metals Cr, Fe and Co too low in energy beside many of their compounds, so one that has been made can seem unstable, most of all where that element is among its competing phases.", "r²SCAN can give a metal moments that are too large, or that the real one lacks, and can choose the wrong order."], "values": {"plasma_frequency_eV": 3.01, "rms_fermi_velocity_1e5_m_per_s": 2.74, "resistivity_times_mean_free_path_1e-16_ohm_m2": 17.4, "lowest_plasma_frequency_eV": 2.87, "highest_plasma_frequency_eV": 3.07, "resistivity_times_mean_free_path_along_best_axis_1e-16_ohm_m2": 16.4, "resistivity_times_mean_free_path_along_worst_axis_1e-16_ohm_m2": 19.9, "spin_polarisation_of_current_percent": 29}, "structure": {"cell": {"a": 5.217, "c": 25.087}, "sites": [["La", "6c", 0, 0, 0.1414], ["Y", "3a", 0, 0, 0], ["Fe", "3b", 0, 0, 0.5], ["Fe", "6c", 0, 0, 0.3326], ["Fe", "18h", 0.1634, 0.8366, 0.4114]], "relaxed_in": "r²SCAN", "starting_structure": "a calculated one from the Alexandria database"}, "ground_state": {"method": "r²SCAN", "program": "dft", "energy_above_hull_meV_per_atom": 109, "magnetic_order": "ferromagnetic"}, "notes_on_the_results": {"notes": ["The plasma frequency is 3.07 eV in the ab plane and 2.87 along c, with a root mean square of 3.01.", "The resistivity times λ is 16.4 × 10⁻¹⁶ Ω m² in the ab plane and 19.9 along c, with a harmonic mean of 17.4.", "The mean plasma frequency is 2.41 eV for the majority spin and 1.79 eV for the minority spin, which add in squares. In these sums the two spins have 0.20 and 0.56 states per eV and atom, with root-mean-square velocities of 4.31 and 1.90 × 10⁵ m/s. With one relaxation time, the current's spin polarisation is 29%, in favour of the majority spin."]}, "run_times": {"this_property": ["r²SCAN single point with band energies, 16 runs (12 atoms, 500 k-points, spin-polarised): from 20 s (bands at 48 k-points) to 57 s (bands at 354 k-points) on 16 vCPUs, summing to 9.6 min.", "BoltzTraP2, band interpolation and Boltzmann transport, 5 runs (12 atoms, 18 bands): from 6 s (48 irreducible k-points) to 34 s (2,128 irreducible k-points) on 4 vCPUs (Intel Xeon), summing to 64 s.", "Together these used 2.6 vCPU-hours."]}}